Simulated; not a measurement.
{"formula": "AgOF", "space_group": "P-1", "property": "refractive index and optical absorption", "method": {"name": "r²SCAN by independent particles, moved to HSE06's gap, without excitons, local fields, phonons or spin–orbit coupling", "program": "dft", "known_error": "We have no test on magnets, and in our tests on 54 other crystals with direct gaps over 1.2 eV, it missed the refractive index measured below the gap by 3% on average."}, "notes": ["The onsets share the error of HSE06's gap. We have no test on such magnets, and in our tests on 44 magnetic insulators of 3d metals HSE06 missed the measured gap by 0.7 eV on average.", "The remaining notes are on the crystal's structure and ground state.", "Where the moments lie on non-metals, the gap in r²SCAN can be far narrower than a hybrid functional's.", "r²SCAN can choose the wrong magnetic order, or give one to a crystal that really has none."], "caution": "Some of these results are doubtful; see the notes after them.", "values": {"refractive_index_at_long_wavelengths": 2.07, "electronic_permittivity": 4.27, "refractive_index_at_589_nm": 2.68, "refractive_index_at_589_nm_by_polarisation": {"at 33° from a": 1.92, "at 36° from b": 2.31, "at 24° from c": 3.53}, "birefringence_at_long_wavelengths": 0.739, "birefringence_at_589_nm": 1.605, "abbe_number": null, "onset_of_direct_absorption_at_1_per_μm_eV": 2.1, "onset_above_band_gap_eV": 0.32, "onset_of_direct_absorption_at_10_per_μm_eV": 2.36, "direct_absorption_at_589_nm_per_μm": 1.1, "efficiency_of_an_ideal_solar_cell_0.5_μm_thick_by_direct_absorption_percent": 16.9}, "structure": {"cell": {"a": 3.231, "b": 3.597, "c": 7.81, "alpha": 96.24, "beta": 95.24, "gamma": 88.15}, "sites": [["Ag", "2i", 0.1942, 0.21, 0.3349], ["O", "2i", -0.0603, 0.1385, 0.0457], ["F", "2i", 0.3087, 0.2876, 0.6453]], "relaxed_in": "r²SCAN", "starting_structure": "a calculated one from the Alexandria database"}, "ground_state": {"method": "r²SCAN", "program": "dft", "energy_above_hull_meV_per_atom": 48, "magnetic_order": "antiferromagnetic"}, "notes_on_the_results": {"notes": ["Every transition is moved up by 1.07 eV, which makes the least direct gap 2.05 eV, as in HSE06. The band gap in HSE06 is 1.78 eV, and without phonons nothing is absorbed between the two.", "The transition across r²SCAN's least direct gap is weak: its Kane energy 2|p|²/m is 0.02 eV, as a mean over polarisations. That is summed over the 2 transitions within about 0.03 eV of the lowest. No transition at that point up to 3.0 eV higher has a mean Kane energy of 1 eV.", "Some polarisation reaches 1 per μm at 2.08 eV, and at 2.27 eV all of them do, a spread of 0.19 eV. The first polarisation lies nearly perpendicular to the ab plane and the last at 38° from a, 79° apart.", "Up to 9 eV, the mean ε₂, smoothed, has peaks of 9.1 at 2.7 eV, 1.9 at 4.1 eV, 1.4 at 6.7 eV and 2.3 at 8.6 eV.", "Light of 589 nm lies above the direct gap, so the index there is the real part of a complex one, which we haven't tested and which can change fast with the wavelength. The mean index rises by 0.8415 from 656 to 486 nm, for an Abbe number of 2.0, which doesn't count, since the crystal absorbs at or near those wavelengths.", "Sunlight (AM1.5G) offers 20.2 mA/cm² above the band gap of 1.78 eV, of which a film 500 nm thick on a mirror, with no reflection at its front, absorbs 12.5 by direct transitions. With only the radiative loss of a perfect absorber with that gap, a film's efficiency would be 16.9%. That is as uncertain as the absorption near the edge.", "The shift exceeds the gap that it corrects, so the strength of the absorption near the edge is uncertain. Where that absorption is strong, the index is uncertain too, even at long wavelengths. In a magnet one shift for all transitions is crude, and those within an ion's own shell, which colour many such crystals, are missing. Local fields, which are strong in a molecule or a molecular ion, would lower the index most along its bonds, and can halve the birefringence.", "The remaining notes are on the crystal's structure and ground state.", "The crystal's relaxation moved far from the starting structure."]}, "run_times": {"this_property": ["HSE06 single point with band energies (12 atoms, 48 k-points, bands at 2 k-points, spin-polarised): 26 s on 16 vCPUs (AMD EPYC).", "r²SCAN single point with independent-particle optics, 2 runs (12 atoms, 224 k-points, spin-polarised): 26 s (1 k-point for the optics, 17 empty bands) and 5.4 min (39 empty bands) on 16 vCPUs (AMD EPYC).", "Together these used 1.7 vCPU-hours."]}}